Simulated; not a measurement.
{"formula": "MgGe4V8O16F8", "space_group": "P1", "property": "electric field gradients and quadrupole couplings", "method": {"name": "r²SCAN+U (U = 1 eV on V)", "program": "dft", "known_error": "In our tests on 74 crystals, none a known magnet or with a U, 83 quadrupole couplings lay typically 10% from the measured ones, but small ones can be far off, and in four salts with nearly degenerate d orbitals Fe's Mössbauer splittings were mostly 1.6 to 3 times too large."}, "notes": ["The gradients are for atoms at rest. Vzz is the tensor's principal value of largest size. A coupling is the size of eQVzz/h, for the isotope's tabulated quadrupole moment Q (Stone, IAEA, INDC(NDS)-0833, 2021). A site's number counts its element's sites in the structure's order.", "The gradients are those of the magnetic state, whose order, uneven filling of the orbitals or slight distortion can give a site a gradient or an asymmetry that the structure's symmetry forbids. Where it makes a site's atoms differ, the largest is given. An NQR line leaves out the hyperfine field of that order, which would split it.", "The remaining notes are on the crystal's structure and ground state.", "In our tests on oxides, the gap in r²SCAN with a U missed measured ones by 0.5 eV on average, and was about as often too wide as too narrow.", "r²SCAN+U can choose the wrong magnetic order, or give one to a crystal that really has none."], "caution": "Some of these results are doubtful; see the notes after them.", "structure": {"cell": {"a": 5.035, "b": 8.959, "c": 9.518, "alpha": 89.77, "beta": 89.91, "gamma": 91.32}, "sites": [["Mg", "1a", 0.0084, 0.006, -0.0015], ["Ge", "1a", 0.0108, 0.3113, 0.1655], ["Ge", "1a", 0.2364, 0.7726, 0.0383], ["Ge", "1a", 0.5078, 0.7971, 0.5402], ["Ge", "1a", 0.7146, 0.2993, 0.6501], ["V", "1a", 0.0223, 0.9603, 0.7076], ["V", "1a", 0.0206, 0.6319, 0.732], ["V", "1a", 0.1999, 0.1368, 0.4653], ["V", "1a", 0.2087, 0.4675, 0.4692], ["V", "1a", 0.5147, 0.1464, 0.9661], ["V", "1a", 0.5224, 0.4558, 0.9656], ["V", "1a", 0.6883, 0.9635, 0.2368], ["V", "1a", 0.7238, 0.6374, 0.2325], ["O", "1a", 0.0552, 0.3041, 0.3468], ["O", "1a", 0.1572, 0.8022, 0.858], ["O", "1a", 0.312, 0.3005, 0.0738], ["O", "1a", 0.3187, 0.6419, 0.5988], ["O", "1a", 0.33, 0.9582, 0.5886], ["O", "1a", 0.3749, 0.9539, 0.0785], ["O", "1a", 0.4032, 0.2995, 0.5641], ["O", "1a", 0.4113, 0.6232, 0.0923], ["O", "1a", 0.5575, 0.7913, 0.3592], ["O", "1a", 0.6651, 0.3019, 0.833], ["O", "1a", 0.8177, 0.7979, 0.6308], ["O", "1a", 0.8298, 0.4657, 0.113], ["O", "1a", 0.8285, 0.1476, 0.1107], ["O", "1a", 0.8976, 0.1409, 0.5998], ["O", "1a", 0.9087, 0.458, 0.6028], ["O", "1a", 0.9146, 0.8042, 0.1147], ["F", "1a", 0.0105, 0.9867, 0.3593], ["F", "1a", 0.0427, 0.6179, 0.3548], ["F", "1a", 0.1868, 0.1093, 0.8418], ["F", "1a", 0.1975, 0.4879, 0.8461], ["F", "1a", 0.4926, 0.1167, 0.3397], ["F", "1a", 0.5255, 0.492, 0.3523], ["F", "1a", 0.7113, 0.6109, 0.8514], ["F", "1a", 0.7331, 0.9916, 0.8557]], "relaxed_in": "r²SCAN+U (U = 1 eV on V)", "starting_structure": "a calculated one from the Materials Project"}, "values": {"sites": {"Mg": {"Vzz_1e21_V_per_m2": 1.29, "asymmetry": 0.46, "isotope": "25Mg", "quadrupole_coupling_size_MHz": 6.19, "highest_NQR_line_MHz": 1.79}, "Ge1": {"Vzz_1e21_V_per_m2": 5.76, "asymmetry": 0.24, "isotope": "73Ge", "quadrupole_coupling_size_MHz": 27.3, "highest_NQR_line_MHz": 4.53}, "Ge2": {"Vzz_1e21_V_per_m2": -11.4, "asymmetry": 0.14, "isotope": "73Ge", "quadrupole_coupling_size_MHz": 54.2, "highest_NQR_line_MHz": 9.02}, "Ge3": {"Vzz_1e21_V_per_m2": -3.88, "asymmetry": 0.47, "isotope": "73Ge", "quadrupole_coupling_size_MHz": 18.4, "highest_NQR_line_MHz": 3.01}, "Ge4": {"Vzz_1e21_V_per_m2": 2.13, "asymmetry": 0.7, "isotope": "73Ge", "quadrupole_coupling_size_MHz": 10.1, "highest_NQR_line_MHz": 1.62}, "V1": {"Vzz_1e21_V_per_m2": -7.96, "asymmetry": 0.39, "Vzz_axis": "towards a neighbouring O", "isotope": "51V", "quadrupole_coupling_size_MHz": 10.0, "highest_NQR_line_MHz": 2.11}, "V2": {"Vzz_1e21_V_per_m2": -8.64, "asymmetry": 0.46, "Vzz_axis": "at 70° to its shortest bond (to F)", "isotope": "51V", "quadrupole_coupling_size_MHz": 10.9, "highest_NQR_line_MHz": 2.28}, "V3": {"Vzz_1e21_V_per_m2": -8.12, "asymmetry": 0.3, "Vzz_axis": "at 85° to its shortest bond (to F)", "isotope": "51V", "quadrupole_coupling_size_MHz": 10.2, "highest_NQR_line_MHz": 2.17}, "V4": {"Vzz_1e21_V_per_m2": -9.39, "asymmetry": 0.37, "Vzz_axis": "at 74° to its shortest bond (to F)", "isotope": "51V", "quadrupole_coupling_size_MHz": 11.8, "highest_NQR_line_MHz": 2.49}, "V5": {"Vzz_1e21_V_per_m2": -2.24, "asymmetry": 0.86, "Vzz_axis": "at 74° to its shortest bond (to O)", "isotope": "51V", "quadrupole_coupling_size_MHz": 2.82, "highest_NQR_line_MHz": 0.557}, "V6": {"Vzz_1e21_V_per_m2": -5.79, "asymmetry": 0.39, "Vzz_axis": "towards a neighbouring O", "isotope": "51V", "quadrupole_coupling_size_MHz": 7.28, "highest_NQR_line_MHz": 1.54}, "V7": {"Vzz_1e21_V_per_m2": 2.62, "asymmetry": 0.88, "Vzz_axis": "along its bonds to F and O", "isotope": "51V", "quadrupole_coupling_size_MHz": 3.3, "highest_NQR_line_MHz": 0.648}, "V8": {"Vzz_1e21_V_per_m2": -7.68, "asymmetry": 0.46, "Vzz_axis": "along its bonds to F and O", "isotope": "51V", "quadrupole_coupling_size_MHz": 9.65, "highest_NQR_line_MHz": 2.02}, "O1": {"Vzz_1e21_V_per_m2": 10.3, "asymmetry": 0.6, "isotope": "17O", "quadrupole_coupling_size_MHz": 6.36, "highest_NQR_line_MHz": 1.8}, "O2": {"Vzz_1e21_V_per_m2": 10.5, "asymmetry": 0.72, "isotope": "17O", "quadrupole_coupling_size_MHz": 6.53, "highest_NQR_line_MHz": 1.81}, "O3": {"Vzz_1e21_V_per_m2": 10.1, "asymmetry": 0.8, "isotope": "17O", "quadrupole_coupling_size_MHz": 6.27, "highest_NQR_line_MHz": 1.71}, "O4": {"Vzz_1e21_V_per_m2": 8.82, "asymmetry": 0.49, "isotope": "17O", "quadrupole_coupling_size_MHz": 5.46, "highest_NQR_line_MHz": 1.57}, "O5": {"Vzz_1e21_V_per_m2": 8.98, "asymmetry": 0.41, "isotope": "17O", "quadrupole_coupling_size_MHz": 5.56, "highest_NQR_line_MHz": 1.62}, "O6": {"Vzz_1e21_V_per_m2": 8.8, "asymmetry": 0.72, "isotope": "17O", "quadrupole_coupling_size_MHz": 5.44, "highest_NQR_line_MHz": 1.51}, "O7": {"Vzz_1e21_V_per_m2": 9.52, "asymmetry": 0.55, "isotope": "17O", "quadrupole_coupling_size_MHz": 5.89, "highest_NQR_line_MHz": 1.68}, "O8": {"Vzz_1e21_V_per_m2": 10.5, "asymmetry": 0.5, "isotope": "17O", "quadrupole_coupling_size_MHz": 6.49, "highest_NQR_line_MHz": 1.86}, "O9": {"Vzz_1e21_V_per_m2": 10.8, "asymmetry": 0.59, "isotope": "17O", "quadrupole_coupling_size_MHz": 6.68, "highest_NQR_line_MHz": 1.89}, "O10": {"Vzz_1e21_V_per_m2": 10.3, "asymmetry": 0.65, "isotope": "17O", "quadrupole_coupling_size_MHz": 6.4, "highest_NQR_line_MHz": 1.79}, "O11": {"Vzz_1e21_V_per_m2": 8.62, "asymmetry": 0.53, "isotope": "17O", "quadrupole_coupling_size_MHz": 5.34, "highest_NQR_line_MHz": 1.52}, "O12": {"Vzz_1e21_V_per_m2": 9.03, "asymmetry": 0.59, "isotope": "17O", "quadrupole_coupling_size_MHz": 5.59, "highest_NQR_line_MHz": 1.58}, "O13": {"Vzz_1e21_V_per_m2": 8.37, "asymmetry": 0.43, "isotope": "17O", "quadrupole_coupling_size_MHz": 5.18, "highest_NQR_line_MHz": 1.5}, "O14": {"Vzz_1e21_V_per_m2": 9.55, "asymmetry": 0.5, "isotope": "17O", "quadrupole_coupling_size_MHz": 5.91, "highest_NQR_line_MHz": 1.7}, "O15": {"Vzz_1e21_V_per_m2": 8.99, "asymmetry": 0.53, "isotope": "17O", "quadrupole_coupling_size_MHz": 5.56, "highest_NQR_line_MHz": 1.59}, "O16": {"Vzz_1e21_V_per_m2": 9.61, "asymmetry": 0.96, "isotope": "17O", "quadrupole_coupling_size_MHz": 5.95, "highest_NQR_line_MHz": 1.58}, "F1": {"Vzz_1e21_V_per_m2": 8.16, "asymmetry": 0.14}, "F2": {"Vzz_1e21_V_per_m2": 8.76, "asymmetry": 0.09}, "F3": {"Vzz_1e21_V_per_m2": 6.62, "asymmetry": 0.71}, "F4": {"Vzz_1e21_V_per_m2": 9.08, "asymmetry": 0.1}, "F5": {"Vzz_1e21_V_per_m2": 8.17, "asymmetry": 0.25}, "F6": {"Vzz_1e21_V_per_m2": 9.36, "asymmetry": 0.14}, "F7": {"Vzz_1e21_V_per_m2": 8.36, "asymmetry": 0.26}, "F8": {"Vzz_1e21_V_per_m2": 6.92, "asymmetry": 0.66}}}, "ground_state": {"method": "r²SCAN+U", "program": "dft", "energy_above_hull_meV_per_atom": 95, "magnetic_order": "antiferromagnetic"}, "notes_on_the_results": {"notes": ["By Löwdin's projections, V2's d orbitals hold 3.17 electrons, and dxy + dx²−y² − (dxz + dyz)/2 − dz² is −0.64, with z along the axis of Vzz; V3's d orbitals hold 3.19 electrons, and dxy + dx²−y² − (dxz + dyz)/2 − dz² is −0.67, with z along the axis of Vzz; V4's d orbitals hold 3.17 electrons, and dxy + dx²−y² − (dxz + dyz)/2 − dz² is −0.66, with z along the axis of Vzz. These counts move charge from anions to cations, so they compare only between sites with like neighbours, and to about 0.03 electron. A positive imbalance makes Vzz more positive, but uneven p orbitals, which aren't counted, often outweigh it.", "Where the asymmetry is near 1, Vzz's sign and axis say little.", "The remaining notes are on the crystal's structure and ground state.", "The electrons with a U may settle in several states, and this is the lowest that a search found in this cell."]}, "run_times": {"this_property": ["r²SCAN+U single point with electric field gradients (74 atoms, 48 k-points, spin-polarised): 18 min on 16 vCPUs (Intel Xeon).", "r²SCAN+U single point (74 atoms, 48 k-points, spin-polarised): 22 min on 16 vCPUs (Intel Xeon).", "Together these used 11 vCPU-hours."]}}